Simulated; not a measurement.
{"formula": "SrCaMg", "space_group": "Pnma", "property": "orbital make-up of the electronic states", "method": {"name": "r²SCAN, with Löwdin's projections of the states", "program": "our DFT code", "known_error": "In our tests on 61 crystals, our DFT code and VASP agreed within 0.05 eV on a centre and 1 point on a share nine times in ten, but another choice of orbitals often changes a share by 10 to 60% of itself, and typically moves a centre by 0.1 eV, or by 0.3 for an early metal's d and 0.7 for a metal's p."}, "notes": ["Our DFT code projects the states on free atoms' orbitals, made orthogonal by Löwdin's method, and our own script averages over energy, so counts and shares are approximate.", "Densities of states are of both spins, and are converged to about 5%, except beside narrow peaks and in dips. Those at the Fermi level are averaged over about 0.1 eV, so beside a steep edge they take in its tail.", "The rest of the states lies in shells that aren't named, such as most elements' outer s, or in no orbital, as between the atoms. Most metals' empty p shells aren't projected on, so their neighbours' counts and shares take in part of that weight.", "The empty d shells of Sr and Ca are projected on for the shares, and not for the counts.", "The d shells of Sr and Ca are wide enough to take in part of the neighbours' states, so their weight at the Fermi level can be too high."], "caution": "The crystal's structure or ground state is in some doubt; see the notes after the results.", "structure": {"cell": {"a": 8.228, "b": 4.058, "c": 14.152}, "sites": [["Sr", "4c", 0.1356, 0.25, 0.1013], ["Ca", "4c", 0.1177, 0.25, 0.3897], ["Mg", "4c", 0.1242, 0.25, 0.7571]], "relaxed_in": "r²SCAN", "starting_structure": "a calculated one from the Alexandria database"}, "values": {"states_at_the_fermi_level_per_eV_per_atom": 1.15, "mean_states_per_eV_per_atom_in_ranges_from_the_fermi_level": {"−1.5 to 0 eV": 0.69, "−0.3 to 0 eV": 1.07, "0 to 0.3 eV": 0.94, "0 to 1.5 eV": 1.0}, "shares_at_the_fermi_level_percent": {"Sr 4d": 41, "Ca 3d": 26, "the rest": 33}, "states_at_the_fermi_level_per_eV_per_atom_of_its_element": {"Sr 4d": 1.42, "Ca 3d": 0.88}}, "ground_state": {"method": "r²SCAN", "program": "our DFT code", "energy_above_hull_meV_per_atom": 52, "magnetic_order": "none"}, "notes_on_the_results": {"notes": ["This analysis names no shell of its elements.", "Within 1.5 eV of the Fermi level the density of states, per eV and atom and averaged over about 0.1 eV, is highest (1.50) at +1.05 eV. Within 1.5 eV of the Fermi level it is lowest (0.46) at −1.25 eV.", "The remaining notes are on the crystal's structure and ground state.", "Another structure of this formula, one from Alexandria in space group I4mm, lies 11 meV per atom below the crystal."]}, "run_times": {"this_property": ["Our DFT code, r²SCAN single point with density of states (12 atoms, 135 k-points, 640-point k-mesh for the density of states): 36 s on 16 vCPUs (AMD EPYC)."]}}